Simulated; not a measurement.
{"material": "HfO2 with La on 3.12% of the cation sites and H on 1.56% of the anion sites, stress-free", "wanted": "its permittivity, stiffness and piezoelectric constants", "series": ["HfO2 with 1 La on cation sites and 1 X on anion sites, in a cell of 32 formula units, stress-free: the element X changes", "Fluorite oxides with 1 La on cation sites and 1 H on anion sites, in a cell of 32 formula units, stress-free: the host changes", "HfO2 with 1 X on cation sites and 1 H on anion sites, in a cell of 32 formula units, stress-free: the element X changes", "HfO2 with n La on cation sites and n H on anion sites, in a cell of 32 formula units, stress-free: the number n changes"], "method": "Plane-wave PAW DFT in our DFT code, at 0 K, in a neutral periodic cell of 32 formula units, Hf31LaO63H, with a smooth cutoff centred at 570 eV (510 in HSE06). Structures were searched with the learned potential PET-MAD, and relaxed on the forces of r²SCAN+rVV10. The cations are in one fixed quasi-random arrangement. Vacancies and guest anions are on the lowest sites that a search of each stress-free phase found. The search for the tetragonal phase leans against forms in which Hf and Zr lose their eighth bond, so such a form can lie lower. The cell's edges are relaxed and its angles held, but for the monoclinic one. Values in r²SCAN, PBEsol, LDA and HSE06 are each relaxed again in that functional, on its own lattice. Gaps are between the last filled and the first empty level on four k-points that include Γ, after a search for lower electronic states. Optical permittivities and Born charges are by perturbation theory, on k-points that our DFT code refines. The ions' harmonic response, the stiffness and the Berry phases are by finite differences on the k-point (¼, ¼, ¼), and in HSE06 on those four points.", "definitions": "Permittivities are relative and at fixed strain, stiffnesses are at fixed field, and piezoelectric constants are the proper ones. All are those of one domain, with no part from moving walls, hopping defects or a change of phase. Axes 1, 2 and 3 are x, y and z, which lie along or near each cell's a, b and c. In the polar phase a is the long axis, and c points along the polarisation as counted from the fluorite structure. The tetragonal phase has a cell like the fluorite's, and its fourfold axis is that of its largest shift, which is usually a. d33f is along c, with the plane across it clamped. A mean is a third of the trace. The effective polar frequency is that at which one vibration with all the Born charges' strength would give the ions' part of the permittivity. The shifts are means along axis 3, for a field or a strain along it, and linearity is tested only there. Coordinations are Hoppe's effective ones.", "known_errors": ["Mean errors of r²SCAN+rVV10 against measurements at room temperature, with marks that were set beforehand: monoclinic and polar fluorites' static permittivity, 17% on 4 values (mark 25%); bulk yttria-stabilised zirconia's static permittivity, 21% on 4 values (mark 20%) and 44% on 1 change with doping, which misses; doped tetragonal and cubic films' static permittivity, 41% on 6 values (mark 25%), which misses; yttria-stabilised zirconia's optical permittivity, 9% on 1 value (mark 10%).", "For HfO2 and its alloys alone, the sizes were off by these amounts: static permittivity −31 to +145% (8 values).", "For ZrO2 and its alloys alone, the sizes were off by these amounts: static permittivity −11 to +27% (6 values); optical permittivity +9% (1 value).", "Laboratories differ by up to about half on these permittivities. Stiffnesses, piezoelectric constants, strained films and uncompensated vacancies weren't checked against measurements.", "Against denser k-meshes, in one or two doped cells, the semilocal permittivities, stiffnesses and e33 moved by 0.2% at most, and the shears' e by under 2%, but the one k-point splits tetragonal HfO2's two equal principal values by up to 6%.", "In 16 polar cells VASP, along our DFT code's patterns of shifts, differed on average by 2.9% in the ions' part of ε33, 3.7% in e33 and 0.6% in C33.", "In 3 doped hafnias, the standard deviation between two or three quasi-random arrangements was 0 to 2% in the monoclinic phase's mean static permittivity, 1 to 5% in the polar one's, 18 to 39% in the tetragonal one's and 7 to 43% in e33.", "In 5 doped zirconias, the standard deviation between two or three quasi-random arrangements was 0 to 1% in the monoclinic phase's mean static permittivity, 1 to 10% in the polar one's, 2 to 7% in the tetragonal one's and 3 to 32% in e33."], "doubts": ["Some of these results are doubtful; see the notes after them."], "phases": {"polar orthorhombic (Pca2₁)": {"mean_static_permittivity": {"r²SCAN+rVV10": 21.1, "r²SCAN": 21.8, "PBEsol": 22.5, "LDA": 21.3, "HSE06": 21.0}, "static_permittivity_11_22_33": {"r²SCAN+rVV10": [18.8, 22.8, 21.8], "r²SCAN": [19.3, 23.7, 22.5], "PBEsol": [20.0, 24.7, 22.7], "LDA": [19.1, 23.4, 21.4], "HSE06": [18.5, 22.6, 21.9]}, "mean_optical_permittivity": {"r²SCAN+rVV10": 4.74, "r²SCAN": 4.71, "PBEsol": 5.14, "LDA": 5.17, "HSE06": 4.42}, "e33_C_per_m2": {"r²SCAN+rVV10": -1.42, "r²SCAN": -1.3, "PBEsol": -1.36, "LDA": -1.49, "HSE06": -1.32}, "e31_C_per_m2": {"r²SCAN+rVV10": -1.6, "r²SCAN": -1.87, "PBEsol": -1.56, "LDA": -1.29, "HSE06": -1.89}, "e32_C_per_m2": {"r²SCAN+rVV10": -1.44, "r²SCAN": -1.45, "PBEsol": -1.38, "LDA": -1.35, "HSE06": -1.4}, "e15_C_per_m2": {"r²SCAN+rVV10": -0.25, "r²SCAN": -0.31, "PBEsol": -0.24, "LDA": -0.17, "HSE06": -0.33}, "e24_C_per_m2": {"r²SCAN+rVV10": 0.59, "r²SCAN": 0.58, "PBEsol": 0.64, "LDA": 0.67, "HSE06": 0.5}, "d33_pm_per_V": {"r²SCAN+rVV10": -2.2, "r²SCAN": -1.7, "PBEsol": -2.1, "LDA": -2.7, "HSE06": -1.8}, "d31_pm_per_V": {"r²SCAN+rVV10": -2.7, "r²SCAN": -3.9, "PBEsol": -2.8, "LDA": -1.6, "HSE06": -4.2}, "d32_pm_per_V": {"r²SCAN+rVV10": -1.8, "r²SCAN": -1.6, "PBEsol": -1.8, "LDA": -1.8, "HSE06": -1.4}, "d15_pm_per_V": {"r²SCAN+rVV10": -2.6, "r²SCAN": -3.5, "PBEsol": -2.7, "LDA": -1.7, "HSE06": -3.8}, "d24_pm_per_V": {"r²SCAN+rVV10": 6.1, "r²SCAN": 6.1, "PBEsol": 7.1, "LDA": 7.0, "HSE06": 5.1}, "d33f_pm_per_V": {"r²SCAN+rVV10": -3.64, "r²SCAN": -3.31, "PBEsol": -3.61, "LDA": -3.83, "HSE06": -3.29}, "C11_C22_C33_GPa": {"r²SCAN+rVV10": [393, 405, 393], "r²SCAN": [369, 403, 395], "PBEsol": [375, 387, 377], "LDA": [413, 406, 390], "HSE06": [362, 410, 401]}, "C23_C13_C12_GPa": {"r²SCAN+rVV10": [133, 116, 154], "r²SCAN": [131, 107, 143], "PBEsol": [130, 115, 149], "LDA": [139, 131, 168], "HSE06": [132, 103, 140]}, "C44_C55_C66_GPa": {"r²SCAN+rVV10": [97, 95, 134], "r²SCAN": [95, 89, 129], "PBEsol": [90, 88, 126], "LDA": [95, 97, 136], "HSE06": [98, 87, 129]}, "Hill_bulk_and_shear_moduli_GPa": {"r²SCAN+rVV10": [221, 116], "r²SCAN": [214, 113], "PBEsol": [214, 109], "LDA": [231, 116], "HSE06": [213, 114]}, "gap_eV": {"r²SCAN+rVV10": 4.72, "r²SCAN": 4.75, "PBEsol": 4.17, "LDA": 4.15, "HSE06": 5.91}, "lattice_constants_A": {"r²SCAN+rVV10": [5.243, 5.035, 5.062], "r²SCAN": [5.259, 5.047, 5.078], "PBEsol": [5.239, 5.035, 5.06], "LDA": [5.192, 4.995, 5.015], "HSE06": [5.258, 5.052, 5.08]}, "what_explains_them_in_r²SCAN+rVV10": {"volume_per_cation_site_A3": 33.41, "density_g_per_cm3": 10.378, "by_element": {"La": {"coordination": 7.0, "bond_A": 2.357, "bader_charge_e": 2.12, "mean_born_charge_e": 4.18, "shift_against_O_pm_per_MV_per_cm": 0.85, "shift_against_O_pm_per_percent_of_strain": -2.16}, "Hf": {"coordination": 6.8, "bond_A": 2.131, "bader_charge_e": 2.73, "mean_born_charge_e": 5.19, "shift_against_O_pm_per_MV_per_cm": 0.69, "shift_against_O_pm_per_percent_of_strain": -1.0}, "O": {"coordination": 3.4, "bond_A": 2.133, "bader_charge_e": -1.37, "mean_born_charge_e": -2.61}, "H": {"coordination": 2.8, "bond_A": 2.079, "bader_charge_e": -0.63, "mean_born_charge_e": -0.93, "shift_against_O_pm_per_MV_per_cm": -0.36, "shift_against_O_pm_per_percent_of_strain": 1.55}}, "largest_shear_stress_that_the_held_shape_leaves_GPa": 0.5, "anions'_mean_polar_shift_A": 0.283, "vacancies'_and_guest_anions'_sites": [{"what": "H", "bonded_sites": ["Hf", "Hf", "La"], "nearest_dopant_A": 2.0}], "effective_polar_frequency_per_cm": 311, "ions'_part_of_the_permittivity_33": {"linear": 17.1, "between fields of ±1 MV/cm": 17.1}, "with_the_ions_clamped": {"e33_C_per_m2": 0.6, "C33_GPa": 444}, "ions'_part_of_e33_C_per_m2": {"linear": -2.03, "between strains of ±0.5%": -2.03}}}, "tetragonal (P4₂/nmc)": {"mean_static_permittivity": {"r²SCAN+rVV10": 76.1, "r²SCAN": 168.6, "PBEsol": 80.1, "LDA": 61.2, "HSE06": 65.1}, "static_permittivity's_principal_values": {"r²SCAN+rVV10": [18.5, 84.4, 125.5], "r²SCAN": [18.5, 95.0, 392.3], "PBEsol": [20.1, 88.2, 132.1], "LDA": [19.5, 73.6, 90.6], "HSE06": [18.8, 76.2, 100.2]}, "mean_optical_permittivity": {"r²SCAN+rVV10": 4.76, "r²SCAN": 4.72, "PBEsol": 5.17, "LDA": 5.23, "HSE06": 4.44}, "gap_eV": {"r²SCAN+rVV10": 4.98, "r²SCAN": 4.98, "PBEsol": 4.38, "LDA": 4.22, "HSE06": 6.01}, "lattice_constants_A": {"r²SCAN+rVV10": [5.197, 5.072, 5.069], "r²SCAN": [5.224, 5.089, 5.083], "PBEsol": [5.186, 5.07, 5.069], "LDA": [5.115, 5.022, 5.022], "HSE06": [5.213, 5.09, 5.081]}, "share_of_Hf_and_Zr_with_eight_bonds_of_those_that_vacancies_allow": {"r²SCAN+rVV10": 0.77, "r²SCAN": 0.61, "PBEsol": 0.74, "LDA": 1.0, "HSE06": 0.65}, "no_value": {"r²SCAN+rVV10": "It's unstable against some strain, so nothing that rests on its stiffness is given."}, "what_explains_them_in_r²SCAN+rVV10": {"volume_per_cation_site_A3": 33.4, "density_g_per_cm3": 10.379, "by_element": {"La": {"coordination": 7.8, "bond_A": 2.408, "bader_charge_e": 2.15, "mean_born_charge_e": 4.22, "shift_against_O_pm_per_MV_per_cm": 12.77}, "Hf": {"coordination": 6.5, "bond_A": 2.129, "bader_charge_e": 2.73, "mean_born_charge_e": 5.24, "shift_against_O_pm_per_MV_per_cm": 15.32}, "O": {"coordination": 3.2, "bond_A": 2.136, "bader_charge_e": -1.37, "mean_born_charge_e": -2.63}, "H": {"coordination": 2.6, "bond_A": 2.101, "bader_charge_e": -0.62, "mean_born_charge_e": -0.96, "shift_against_O_pm_per_MV_per_cm": -26.19}}, "largest_shear_stress_that_the_held_shape_leaves_GPa": 0.3, "anions'_mean_tetragonal_shift_along_a_b_c_A": [0.27, 0.03, 0.04], "vacancies'_and_guest_anions'_sites": [{"what": "H", "bonded_sites": ["Hf", "Hf", "Hf", "Hf"], "nearest_dopant_A": 4.5}], "effective_polar_frequency_per_cm": 149, "ions'_part_of_the_permittivity_33": {"linear": 95.0, "between fields of ±1 MV/cm": 354.0}}}, "monoclinic (P2₁/c)": {"mean_static_permittivity": {"r²SCAN+rVV10": 17.6, "r²SCAN": 18.0, "PBEsol": 18.6, "LDA": 17.8, "HSE06": 17.3}, "static_permittivity's_principal_values": {"r²SCAN+rVV10": [14.6, 18.4, 19.9], "r²SCAN": [14.9, 18.8, 20.3], "PBEsol": [15.3, 19.3, 21.1], "LDA": [14.6, 18.4, 20.2], "HSE06": [14.6, 17.9, 19.4]}, "mean_optical_permittivity": {"r²SCAN+rVV10": 4.59, "r²SCAN": 4.56, "PBEsol": 4.96, "LDA": 5.0, "HSE06": 4.27}, "Hill_bulk_and_shear_moduli_GPa": {"r²SCAN+rVV10": [184, 99]}, "gap_eV": {"r²SCAN+rVV10": 4.6, "r²SCAN": 4.61, "PBEsol": 4.0, "LDA": 3.96, "HSE06": 5.75}, "lattice_constants_A": {"r²SCAN+rVV10": [5.268, 5.109, 5.197], "r²SCAN": [5.305, 5.133, 5.194], "PBEsol": [5.28, 5.115, 5.189], "LDA": [5.222, 5.067, 5.154], "HSE06": [5.313, 5.145, 5.187]}, "what_explains_them_in_r²SCAN+rVV10": {"angles_deg": [90.0, 90.0, 99.0], "volume_per_cation_site_A3": 34.54, "density_g_per_cm3": 10.039, "by_element": {"La": {"coordination": 6.6, "bond_A": 2.326, "bader_charge_e": 2.12, "mean_born_charge_e": 4.18, "shift_against_O_pm_per_MV_per_cm": 0.61}, "Hf": {"coordination": 6.7, "bond_A": 2.126, "bader_charge_e": 2.72, "mean_born_charge_e": 5.13, "shift_against_O_pm_per_MV_per_cm": 0.51}, "O": {"coordination": 3.4, "bond_A": 2.131, "bader_charge_e": -1.36, "mean_born_charge_e": -2.58}, "H": {"coordination": 2.8, "bond_A": 2.063, "bader_charge_e": -0.63, "mean_born_charge_e": -0.92, "shift_against_O_pm_per_MV_per_cm": -0.09}}, "largest_shear_stress_that_the_held_shape_leaves_GPa": 0.6, "vacancies'_and_guest_anions'_sites": [{"what": "H", "bonded_sites": ["Hf", "Hf", "La"], "nearest_dopant_A": 2.1}], "effective_polar_frequency_per_cm": 344, "ions'_part_of_the_permittivity_33": {"linear": 13.7, "between fields of ±1 MV/cm": 13.7}}}}, "changes": {"from": "HfO2, stress-free", "the polar phase's mean static permittivity": {"r²SCAN+rVV10": 0.2, "r²SCAN": 0.2, "PBEsol": 0.2, "LDA": 0.2, "HSE06": 0.2, "methods_agree_on_the_sign": "too close to tell"}, "the polar phase's e33, in C/m²": {"r²SCAN+rVV10": -0.02, "r²SCAN": -0.03, "PBEsol": -0.02, "LDA": -0.02, "HSE06": -0.02, "methods_agree_on_the_sign": "yes"}, "the polar phase's d33 with its plane clamped, in pm/V": {"r²SCAN+rVV10": -0.22, "r²SCAN": -0.21, "PBEsol": -0.19, "LDA": -0.19, "HSE06": -0.18, "methods_agree_on_the_sign": "yes"}, "the tetragonal phase's mean static permittivity": {"r²SCAN+rVV10": -3.5, "r²SCAN": 46.5, "PBEsol": -5.3, "LDA": 5.0, "HSE06": -16.2, "methods_agree_on_the_sign": "no"}, "the monoclinic phase's mean static permittivity": {"r²SCAN+rVV10": 0.3, "r²SCAN": 0.4, "PBEsol": 0.4, "LDA": 0.3, "HSE06": 0.3, "methods_agree_on_the_sign": "yes"}}, "r²SCAN+rVV10_structure_of_the_polar_phase": {"cell_A": [[10.486, 0.0, 0.0], [0.0, 10.071, 0.0], [0.0, 0.0, 10.123]], "fractional_positions": {"La": "0.9954 0.0040 0.9981", "Hf": "0.9828 0.9906 0.4995; 0.0142 0.7554 0.7486; 0.0153 0.7578 0.2495; 0.9832 0.4905 0.9988; 0.9817 0.4924 0.5012; 0.0151 0.2604 0.7453; 0.0158 0.2662 0.2586; 0.7637 0.9891 0.7457; 0.7657 0.9904 0.2506; 0.7351 0.7601 0.0006; 0.7337 0.7583 0.4991; 0.7643 0.4898 0.7502; 0.7662 0.4919 0.2484; 0.7293 0.2591 0.9995; 0.7310 0.2570 0.4986; 0.4827 0.9905 0.9997; 0.4824 0.9893 0.5010; 0.5164 0.7567 0.7507; 0.5168 0.7592 0.2498; 0.4857 0.4927 0.0004; 0.4840 0.4909 0.5002; 0.5155 0.2563 0.7496; 0.5157 0.2577 0.2506; 0.2647 0.9874 0.7517; 0.2668 0.9893 0.2530; 0.2359 0.7535 0.9990; 0.2324 0.7580 0.5003; 0.2664 0.4899 0.7487; 0.2674 0.4927 0.2523; 0.2395 0.2655 0.0018; 0.2349 0.2573 0.4989", "O": "0.8626 0.8502 0.8680; 0.8819 0.8529 0.6223; 0.8678 0.8554 0.3762; 0.8747 0.8451 0.1301; 0.9332 0.5847 0.8171; 0.8149 0.5888 0.5693; 0.9338 0.5876 0.3195; 0.8142 0.5853 0.0658; 0.8654 0.3511 0.8747; 0.8811 0.3544 0.6235; 0.8661 0.3546 0.3755; 0.8868 0.3540 0.1251; 0.9260 0.0919 0.7913; 0.8107 0.0844 0.5562; 0.9381 0.0880 0.3097; 0.8049 0.0967 0.0762; 0.6151 0.8940 0.8751; 0.6304 0.8925 0.6237; 0.6160 0.8940 0.3752; 0.6316 0.8968 0.1245; 0.6818 0.6577 0.8189; 0.5658 0.6592 0.5691; 0.6848 0.6602 0.3182; 0.5667 0.6604 0.0700; 0.6144 0.3942 0.8738; 0.6319 0.3932 0.6248; 0.6165 0.3951 0.3746; 0.6332 0.3943 0.1252; 0.6794 0.1575 0.8200; 0.5644 0.1585 0.5704; 0.6813 0.1606 0.3190; 0.5573 0.1630 0.0676; 0.3688 0.8527 0.8757; 0.3812 0.8538 0.6263; 0.3669 0.8534 0.3764; 0.3865 0.8569 0.1255; 0.4327 0.5885 0.8206; 0.3160 0.5885 0.5695; 0.4347 0.5897 0.3197; 0.3176 0.5874 0.0712; 0.3661 0.3538 0.8744; 0.3832 0.3532 0.6240; 0.3669 0.3550 0.3744; 0.3845 0.3563 0.1250; 0.4277 0.0902 0.8203; 0.3141 0.0886 0.5711; 0.4329 0.0892 0.3213; 0.3045 0.0883 0.0700; 0.1265 0.8796 0.8665; 0.1306 0.8951 0.6228; 0.1165 0.8948 0.3756; 0.1439 0.8804 0.1323; 0.1810 0.6507 0.8207; 0.0658 0.6591 0.5696; 0.1831 0.6586 0.3222; 0.0652 0.6574 0.0688; 0.1169 0.3896 0.8775; 0.1335 0.3930 0.6261; 0.1177 0.3972 0.3788; 0.1349 0.3943 0.1281; 0.1704 0.1488 0.8367; 0.0656 0.1628 0.5640; 0.1836 0.1619 0.3166", "H": "0.0746 0.1878 0.0874"}}, "notes_on_the_results": {"doubts": ["In r²SCAN+rVV10, r²SCAN, PBEsol and HSE06 the tetragonal cell has distorted with the cell's own period, and only 61 to 77% of the Hf and Zr that could have eight bonds keep them. That can halve its permittivity. The other methods are in a less distorted form.", "In r²SCAN+rVV10 the tetragonal cell would deform if it were wholly free, so its permittivity is only that of a held cell. The other methods weren't tested for that.", "The tetragonal phase's ions don't respond linearly to fields of ±1 MV/cm in r²SCAN+rVV10, so its linear values may hold only for much smaller ones.", "The methods disagree widely on the tetragonal phase's mean static permittivity: from 61.2 to 168.6."]}, "run_times": ["one phase's search with PET-MAD, and its r²SCAN+rVV10 relaxations in our DFT code, 6 runs (96 atoms): 471 to 2,605 s each on 8 vCPUs (AMD EPYC, Intel Xeon).", "r²SCAN+rVV10 relaxations and responses to fields and strains, for 3 phases, in our DFT code (96 atoms): 4,852 s on 16 vCPUs (AMD EPYC).", "the phases relaxed again in r²SCAN, in our DFT code, with steps from PET-MAD (96 atoms): 177 s on 8 vCPUs (AMD EPYC).", "r²SCAN relaxations and responses to fields and strains, for 3 phases, in our DFT code (96 atoms): 2,204 s on 16 vCPUs (AMD EPYC).", "the phases relaxed again in PBEsol, in our DFT code, with steps from PET-MAD (96 atoms): 241 s on 8 vCPUs (Intel Xeon).", "PBEsol relaxations and responses to fields and strains, for 3 phases, in our DFT code (96 atoms): 1,577 s on 16 vCPUs (AMD EPYC).", "the phases relaxed again in LDA, in our DFT code, with steps from PET-MAD (96 atoms): 324 s on 8 vCPUs (Intel Xeon).", "LDA relaxations and responses to fields and strains, for 3 phases, in our DFT code (96 atoms): 1,266 s on 16 vCPUs (AMD EPYC).", "HSE06 relaxations and responses to fields and strains, for 3 phases, in our DFT code (96 atoms): 531 s on one H100."]}